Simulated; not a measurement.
{"formula": "Ru4Si3", "space_group": "Pnma", "property": "lattice thermal conductivity", "of": {"temperature_K": 300}, "method": {"name": "the phonons' Boltzmann equation with three-phonon, four-phonon and isotope scattering but none by electrons, and wave-like tunnelling between branches, on forces from r²SCAN", "program": "The DFT code, phono3py 4.13 and FourPhonon 1.3, with our own scripts for the force constants", "known_error": "In our test on six metals, against the lattice's part in published calculations that have the electrons' scattering, three came within 15% and three were about 2 to 4 times too high, and four carbides and nitrides that we checked for their high values were 4 to 9 times too high."}, "notes": ["The conductivity is a mean over directions, for the perfect lattice as it is at 0 K, whether or not that survives to this temperature.", "The force constants were fitted to the forces in 50 randomly displaced supercells, without the long-range forces of Born charges, which need a gap.", "In r²SCAN the crystal has no gap, or one of under 0.1 eV. Heat that electrons carry, which is most of a good metal's, is left out, and so is their scattering of phonons. In our test, InAs, InSb and black phosphorus, whose calculated gaps are under 0.1 eV, came within 13% of their measured conductivities. Cu, TiC and θ-TaN came within 15% of the lattice's part in published calculations that have that scattering, but W was 4 times as high. Al was about 2 to 3.5 times as high as published even without it. TiN, HfN, TaC and NbC, which were checked for their high values, were 4 to 9 times as high as published lattice parts.", "The strongest bonds set the cubic forces' share, which says little of a loosely held atom.", "The carriers' medians are weighted by the heat that each mode carries, and that of the free path needn't be the product of the other two. These medians follow whichever modes still carry the heat, so more scattering can raise them.", "Branches are counted from the lowest at each wavevector.", "The phonons' mesh has 189 wavevectors, and a listed mode's share of the heat is that of all its equivalent wavevectors together. The modes nearest Γ also stand for the longer waves that the mesh misses, so their shares, and those of the lowest frequencies, depend on the mesh.", "Tunnelling between branches is in the conductivity, and is left out of the shares of the heat and of the medians.", "The grains' walls are taken to scatter every phonon. The values by axis within one grain have the bulk crystal's tunnelling.", "An element's sites are numbered in the order in which the structure lists them.", "The heat capacity and the diffusivity too are the vibrations' alone.", "The supercells' electrons are smeared by 0.2 eV, which weakens any anomaly that comes from the Fermi surface.", "Wavevectors q are in the reciprocal axes of the conventional cell."], "values": {"conductivity_W_per_m_K": 3.4, "conductivity_by_axis_W_per_m_K": {"a": 3.4, "b": 3.8, "c": 2.9}, "isotopically_pure_conductivity_W_per_m_K": 3.4, "conductivity_in_100_nm_grains_W_per_m_K": 2.7, "conductivity_by_axis_within_one_100_nm_grain_W_per_m_K": {"a": 2.7, "b": 3.1, "c": 2.3}, "frequency_below_which_heat_is_carried_in_100_nm_grains_cm-1": {"50%": 81, "90%": 199}, "percent_of_heat_by_the_lowest_three_branches_in_100_nm_grains": 38, "lattice_thermal_diffusivity_mm2_per_s": 1.2, "isochoric_heat_capacity_MJ_per_m3_K": 2.9, "heat_carriers": {"median_free_path_nm": 18, "median_speed_km_per_s": 3.0, "median_lifetime_ps": 5.7, "percent_of_heat_capacity_that_carries_half_the_heat": 0.68}, "frequency_below_which_heat_is_carried_cm-1": {"50%": 73, "90%": 182}, "percent_of_heat_by_frequency_cm-1": {"0 to 25": 6, "25 to 50": 28, "50 to 75": 19, "75 to 100": 17, "100 to 125": 8, "125 to 150": 7, "150 to 175": 5, "175 to 200": 3, "200 to 225": 3, "over 225": 5}, "percent_of_heat_by_branch": {"1": 16, "2": 19, "3": 11, "4": 9, "5": 8, "6": 2, "7 to 84": 34}, "modes_that_carry_the_most_heat": [{"branch": 5, "at": "q = (0, 1/9, 1/3)", "equivalent_wavevectors": 4, "frequency_cm-1": 76, "speed_km_per_s": 5.9, "lifetime_ps": 9.7, "percent_of_heat": 5.0}, {"branch": 3, "at": "q = (0, 0, 1/3)", "equivalent_wavevectors": 2, "frequency_cm-1": 37, "speed_km_per_s": 5.4, "lifetime_ps": 18, "percent_of_heat": 3.1}, {"branch": 4, "at": "q = (0, 1/9, 0)", "equivalent_wavevectors": 2, "frequency_cm-1": 62, "speed_km_per_s": 5.9, "lifetime_ps": 9.5, "percent_of_heat": 3.1}, {"branch": 2, "at": "q = (0, 0, 1/3)", "equivalent_wavevectors": 2, "frequency_cm-1": 25, "speed_km_per_s": 3.8, "lifetime_ps": 35, "percent_of_heat": 3.0}, {"branch": 2, "at": "q = (1/7, 0, 0)", "equivalent_wavevectors": 2, "frequency_cm-1": 38, "speed_km_per_s": 4.0, "lifetime_ps": 19, "percent_of_heat": 2.9}, {"branch": 2, "at": "q = (1/7, 0, 1/3)", "equivalent_wavevectors": 4, "frequency_cm-1": 44, "speed_km_per_s": 3.8, "lifetime_ps": 14, "percent_of_heat": 2.9}, {"branch": 2, "at": "q = (0, 1/9, 0)", "equivalent_wavevectors": 2, "frequency_cm-1": 37, "speed_km_per_s": 3.9, "lifetime_ps": 19, "percent_of_heat": 2.7}, {"branch": 1, "at": "q = (0, 0, 1/3)", "equivalent_wavevectors": 2, "frequency_cm-1": 25, "speed_km_per_s": 3.8, "lifetime_ps": 32, "percent_of_heat": 2.7}], "heat_capacity_weighted_anharmonic_linewidth_percent_of_frequency": 2.4, "cubic_forces_at_classical_thermal_displacements_percent_of_harmonic": 16, "four_phonon_percent_of_heat_carrying_phonons_scattering": 9, "tunnelling_percent_of_conductivity": 17}, "structure": {"cell": {"a": 5.177, "b": 4.008, "c": 17.13}, "sites": [["Ru", "4c", 0.0094, 0.25, 0.1067], ["Ru", "4c", 0.1733, 0.25, 0.5294], ["Ru", "4c", 0.3414, 0.25, 0.8361], ["Ru", "4c", 0.346, 0.25, 0.2358], ["Si", "4c", 0.0043, 0.25, 0.3965], ["Si", "4c", 0.1506, 0.25, 0.9664], ["Si", "4c", 0.377, 0.25, 0.69]], "relaxed_in": "r²SCAN", "starting_structure": "a calculated one from the Materials Project"}, "ground_state": {"method": "r²SCAN", "program": "dft", "energy_above_hull_meV_per_atom": 11, "magnetic_order": "none"}, "notes_on_the_results": {"notes": ["The conductivity would be 11% higher without four-phonon scattering, and unchanged in the relaxation-time approximation.", "Our own correction for the longest sound waves, which phono3py's mesh samples poorly, gives 14% of the conductivity.", "Tunnelling isn't calculated again for the mean values without four-phonon scattering, with one isotope of each element and in grains, but is held at 0.57 W/(m K).", "By the fitted force constants, the lowest optical mode at Γ is 71 cm⁻¹, moving the atoms mostly along b, with 86% of its kinetic energy on Ru (42% on Ru4 and 31% on Ru3) and 14% on Si; and the lowest mode of the waves that double the cell, at q = (0, 0, 1/2), is 37 cm⁻¹, moving the atoms mostly along b, with 83% of its kinetic energy on Ru (21% on Ru2 and 21% on Ru4) and 17% on Si. Under 40 cm⁻¹ the fit can be off by tens of cm⁻¹, and can hide a weak instability.", "A separate calculation of its harmonic spectrum, by frozen waves, found no imaginary mode at its own wavevectors."]}, "run_times": {"this_property": ["Drawing of randomly displaced supercells: 2 s on 4 vCPUs (AMD EPYC).", "r²SCAN single point, 54 runs: from 54 s (84 atoms, 24 k-points) to 3.2 min (140 atoms, 24 k-points) on 16 vCPUs (AMD EPYC), summing to 96 min.", "phono3py and FourPhonon, phonon Boltzmann transport with three-phonon scattering and randomly sampled four-phonon processes, after a fit of force constants to given forces (28 atoms, 189 three-phonon q-points): 5.4 min on 16 vCPUs (AMD EPYC).", "Together these used 27 vCPU-hours."]}}